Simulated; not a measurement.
{"formula": "BiSbS3", "space_group": "Pnma", "property": "lattice thermal conductivity", "of": {"temperature_K": 300}, "method": {"name": "the phonons' Boltzmann equation by relaxation times, with three-phonon and isotope scattering, and wave-like tunnelling between branches, on forces from r²SCAN+rVV10", "program": "The DFT code and phono3py 4.13, with our own scripts for the force constants", "known_error": "In our tests near 300 K, some in PBEsol, crystals that were too anharmonic for this method or had imaginary modes came out at 0.3 to 4 times the measured value."}, "notes": ["Bi and Sb are ordered here on sites with like surroundings, over which a real sample may mix them at random. The conductivity is the ordered model's. Scattering by disorder is left out, so the disordered alloy's may be several times lower, above all where it mixes unlike masses.", "Wavevectors q are in the reciprocal axes of the conventional cell.", "The vibrations are calculated without spin–orbit coupling, which can shift them with such heavy atoms.", "The remaining notes are on the crystal's structure and ground state.", "Without spin–orbit coupling, the gap in r²SCAN+rVV10 of a compound of Pb, Bi or Po can be far wider than the real one, as it is in PbTe and Bi₂Te₃.", "With spin–orbit coupling a gap in r²SCAN+rVV10 is usually too narrow, so it needn't be nearer the real one than the gap without."], "caution": "Some of these results are doubtful; see the notes after them.", "values": {"conductivity_W_per_m_K": null}, "structure": {"cell": {"a": 10.571, "b": 3.935, "c": 12.783}, "sites": [["Bi", "4c", 0.1668, 0.25, 0.0334], ["Sb", "4c", 0.0325, 0.25, 0.6404], ["S", "4c", 0.1383, 0.25, 0.4653], ["S", "4c", 0.3216, 0.25, 0.2059], ["S", "4c", 0.4641, 0.25, 0.6245]], "relaxed_in": "r²SCAN+rVV10", "starting_structure": "a calculated one from the Alexandria database"}, "ground_state": {"method": "r²SCAN+rVV10", "program": "dft", "energy_above_hull_meV_per_atom": 25, "magnetic_order": "none"}, "notes_on_the_results": {"notes": ["The conductivity isn't settled, since the fitted force constants give imaginary phonons, among them one of 5i cm⁻¹ at q = (1/4, 0, 0) (in the Brillouin zone of Pnma), with 52% of its kinetic energy on Bi, 25% on Sb and 24% on S, which may be the fit's error or a real instability.", "With the imaginary modes simply left out, phono3py gives 1.4 W/(m K) at 300 K, as a mean over directions, with principal values from 0.43 to 2.8. That is by relaxation times and tunnelling, and without four-phonon scattering. It may be far off, and counts as no value. In our test in DFT, five real crystals with modes of up to 110i cm⁻¹ came out at 0.3 to 1.9 times their measured conductivities.", "In its harmonic spectrum, by frozen waves, a mode at Γ or on the zone's boundary is too soft, beside the calculation's noise, to be sure of its frequency or that it's real.", "The remaining notes are on the crystal's structure and ground state.", "Another structure of this formula, one from the Materials Project in space group Pnma too but with its atoms arranged differently, lies 23 meV per atom below the crystal."]}, "run_times": {"this_property": ["Drawing of randomly displaced supercells: 1 s on 4 vCPUs (Intel Xeon).", "r²SCAN+rVV10 single point, 74 runs: from 14 s (60 atoms, 5 k-points) to 2.1 min (100 atoms, 12 k-points) on 16 vCPUs, summing to 37 min.", "r²SCAN DFPT permittivity and Born charges with their ground state (20 atoms, 32 k-points, further k-points of its own for the field's response): 80 s on 16 vCPUs (AMD EPYC).", "phono3py, harmonic phonons, after a fit of force constants to given forces (20 atoms, 325 q-points): 51 s on 16 vCPUs (AMD EPYC).", "phono3py, phonon Boltzmann transport by relaxation times with three-phonon scattering, after a fit of force constants to given forces (20 atoms, 325 q-points): 2.4 min on 16 vCPUs (AMD EPYC).", "Together these used 11 vCPU-hours."]}}